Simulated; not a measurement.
{"material": "amorphous SiO₂/largely crystalline HfO₂ with an oxide layer of 75% Al and 25% Ac", "family": "dipole layers between amorphous silica and largely crystalline hafnia", "design": {"dopant": "Ac", "codopant": "Al", "share": 75}, "added_cations_1e14_per_cm2": {"Ac": 1.81, "Al": 5.44}, "method": "Learned potentials made this structure. NEP89 quenched the two films, and PET-MAD relaxed them, and then, with every mass set to 25 u, melted the middle of the stack at 5000 K, held it at 3200 K for 4.5 ps, cooled it to 1400 K in 9 ps and then to 100 K, and relaxed it. r²SCAN at 500 eV (PAW, Γ point, dipole correction) then relaxed it for up to 12 steps, towards 0.12 eV/Å. Atoms tagged 0 stayed where the potentials put them, and those tagged 2 moved as one body. The undoped stacks' and crystalline oxides' values were calculated beforehand in the DFT code, with the same PAW files. A threshold shift is the vacuum step of a blank, which is the same stack with a layer of HfO₂, less this stack's.", "check_against_measurements": "This method missed its check: for six elements, differences between mean shifts were 0.32 V off, where 0.25 was allowed and predicting no change gives 0.44. That supports a large change's direction, and not its size. The other quantities are unchecked. No measured shift was compared for Ac. Measured with Al alone, in other stacks: +40 mV for each 10¹⁴/cm² (Suarez-Segovia et al., IEEE Electron Device Letters), and +0.12 V for 0.56 nm of its oxide (Zheng et al., IEEE Transactions on Electron Devices, 2022).", "limits": "There is no silicon channel, gate metal or fixed charge, and the layer was put at the interface by hand. The potentials have no explicit long-range electrostatics. PET-MAD's energies favour large dipoles more than r²SCAN's do, so it probably exaggerates differences between layers. The slab's free faces can set its gap. The melt's height is fixed by an assumed volume for each oxide, which the added thickness mostly repeats.", "note": "This is one small glass. Its step scatters from glass to glass by 0.6 to 1.2 V, depending on the layer, so only the mean of many is a prediction. A state's shares are as the DFT code divides it among the atoms, and another division would give other shares.", "zero_of_the_shifts": "The blank only adds HfO₂ to HfO₂, which should shift nothing, yet its vacuum step lies 0.26 ± 0.05 V from that of the stack with no layer, for an unknown cause. So the zero of these shifts is unsure by about that much, and those from the blank were mostly more negative than the measured ones. This layer's mean shift is negative from the blank and positive from the stack with no layer, so the calculation doesn't show which way it moves a threshold.", "threshold_shift_of_all_cells_V": {"mean": -0.082, "standard_error": 0.082, "cells": 128, "mean_from_the_stack_with_no_layer": 0.183}, "r2SCAN": {"vacuum_step_hafnia_less_silica_eV": -1.897, "slab_gap_eV": 4.241, "highest_filled_state_shares": {"O": 0.94, "Si": 0.0, "Hf": 0.06, "Al": 0.0, "Ac": 0.0}, "lowest_empty_state_shares": {"O": 0.4, "Si": 0.0, "Hf": 0.6, "Al": 0.0, "Ac": 0.0}, "threshold_shift_V": -0.102, "largest_force_left_eV_per_angstrom": 0.089, "dopants": {"Ac": {"effective_coordination_number": 5.97, "oxygen_bond_angstrom": 2.607, "share_of_its_oxygens_on_Si": 0.46, "share_of_its_oxygens_on_Hf": 0.46}, "Al": {"effective_coordination_number": 3.87, "oxygen_bond_angstrom": 1.77, "share_of_its_oxygens_on_Si": 0.59, "share_of_its_oxygens_on_Hf": 0.5}}, "Si_O_Si_bridges": 40, "oxygens_on_one_Si": 16, "O_O_bonds": 0}, "HSE06_on_that_structure": {"vacuum_step_hafnia_less_silica_eV": -2.003, "slab_gap_eV": 5.277}, "structure_from_the_learned_potentials": {"cell_angstrom": [10.5, 10.5, 29.0], "elements": "O O O O Si O O Si O O O Si O O Si O O Si O O O O O O O O O O Si O Si O Si O O Si O Si O O O O Si O Si O O Si O O Si Si Si O O Si O O O O O Si Si O Si Si O Si Si Si O O O O O O O O O O O Hf Hf O Hf Hf O O O O O O O O O O O O O Hf O Hf O Hf O O O Hf O O O O Hf O O O O O Hf O Hf O Hf Hf Hf Hf Hf Hf Hf Hf O O O Hf Hf O O Hf O O O Hf O Hf Al O Al Al O Al O O O Al O O Al O O O O Ac O Ac", "tags": "10111101010011110011001101001001100010001001010101010111000000010100100111211111222121211122212122222212121112221111221211211111212212222222111211111111111111111111", "positions_angstrom": [[4.409, 2.305, 9.533], [8.316, 8.392, 5.551], [2.917, 3.163, 11.465], [1.529, 9.71, 9.554], [0.88, 0.077, 13.994], [2.545, 6.306, 13.248], [6.318, 6.711, 5.373], [4.191, 3.585, 10.581], [1.421, 1.264, 5.627], [5.5, 3.73, 11.566], [6.534, 1.057, 6.052], [5.37, 5.598, 6.064], [3.899, 10.125, 10.307], [8.211, 6.217, 16.501], [9.334, 6.409, 11.692], [10.39, 2.465, 12.32], [9.181, 1.003, 5.693], [1.27, 0.757, 8.924], [7.37, 2.616, 13.212], [0.082, 5.558, 12.328], [0.269, 9.429, 5.828], [5.67, 9.144, 5.86], [7.801, 5.859, 12.008], [3.332, 7.602, 9.037], [2.613, 5.385, 7.668], [4.014, 8.462, 13.794], [7.86, 4.992, 8.229], [8.038, 2.604, 7.41], [3.616, 7.347, 12.643], [3.978, 0.631, 5.828], [2.709, 4.539, 6.284], [9.386, 6.243, 10.081], [2.859, 8.858, 10.0], [3.137, 3.019, 6.581], [5.168, 0.045, 8.125], [8.206, 8.943, 8.452], [8.878, 1.154, 10.632], [0.126, 0.5, 6.21], [1.202, 4.577, 5.691], [2.591, 0.856, 7.997], [3.932, 10.197, 15.829], [9.595, 8.329, 7.873], [6.825, 8.054, 6.134], [2.834, 8.151, 11.47], [2.78, 1.459, 6.496], [6.061, 0.727, 10.636], [8.992, 4.563, 5.889], [6.568, 6.357, 12.91], [10.44, 6.802, 5.899], [4.9, 2.497, 13.81], [10.389, 5.257, 6.372], [9.954, 2.292, 10.746], [3.793, 6.082, 8.508], [0.898, 1.825, 10.052], [9.455, 3.644, 10.01], [5.98, 3.481, 13.126], [3.939, 5.173, 5.396], [8.042, 10.459, 7.886], [7.034, 8.044, 7.763], [0.086, 0.824, 7.823], [4.993, 6.322, 7.465], [9.786, 8.22, 6.258], [7.77, 4.099, 6.879], [7.981, 9.054, 10.022], [9.235, 4.966, 9.098], [4.868, 0.739, 9.55], [6.305, 4.276, 6.221], [5.329, 0.082, 6.502], [1.18, 5.415, 13.54], [7.97, 1.132, 6.774], [10.423, 5.112, 8.006], [9.882, 10.286, 13.356], [4.746, 3.787, 19.933], [9.94, 0.128, 20.003], [5.823, 7.169, 23.573], [9.811, 3.636, 19.975], [7.281, 3.173, 19.116], [9.094, 3.185, 15.371], [2.355, 9.215, 18.472], [1.99, 1.31, 17.497], [8.585, 1.918, 21.811], [1.865, 8.915, 23.199], [4.452, 0.166, 22.1], [4.425, 2.021, 17.928], [9.699, 3.668, 22.1], [5.899, 5.472, 19.48], [5.864, 5.412, 21.617], [1.45, 9.27, 14.699], [9.514, 1.24, 17.603], [1.915, 3.44, 19.669], [8.265, 7.164, 23.625], [3.013, 0.165, 23.624], [3.336, 5.416, 21.812], [1.63, 3.899, 13.784], [0.572, 7.168, 23.571], [2.534, 5.309, 18.059], [5.823, 3.665, 23.575], [0.615, 8.914, 21.614], [3.013, 3.665, 23.627], [1.865, 5.415, 23.199], [8.264, 0.165, 23.624], [7.117, 8.914, 23.201], [9.999, 8.921, 17.715], [1.866, 1.913, 23.2], [1.752, 7.102, 19.615], [0.614, 5.416, 21.613], [7.342, 10.164, 12.627], [0.621, 8.93, 19.503], [4.614, 6.992, 19.984], [3.336, 1.917, 21.811], [8.587, 8.915, 21.81], [8.585, 5.416, 21.809], [8.816, 7.257, 18.16], [0.838, 3.515, 16.947], [10.16, 5.674, 18.007], [9.803, 7.373, 19.959], [8.264, 3.667, 23.627], [5.863, 1.907, 21.617], [3.345, 7.178, 18.313], [0.613, 1.907, 21.615], [2.709, 3.299, 17.989], [7.236, 0.513, 19.364], [7.116, 1.914, 23.201], [6.286, 9.155, 19.444], [3.644, 0.08, 17.756], [0.907, 5.198, 19.53], [8.935, 1.919, 19.453], [9.839, 4.854, 16.142], [4.45, 3.667, 22.104], [5.711, 2.016, 19.509], [3.013, 7.165, 23.625], [5.864, 8.913, 21.617], [4.944, 8.824, 18.026], [9.702, 0.166, 22.098], [7.116, 5.415, 23.202], [3.336, 8.916, 21.81], [0.573, 3.667, 23.569], [4.451, 7.167, 22.1], [5.823, 0.167, 23.573], [0.572, 0.166, 23.571], [6.159, 5.018, 13.81], [8.846, 1.647, 14.134], [7.13, 7.649, 13.805], [9.702, 7.166, 22.098], [1.702, 2.623, 12.612], [7.179, 7.117, 19.367], [8.766, 10.149, 17.024], [7.64, 0.019, 10.89], [0.356, 1.213, 15.083], [3.008, 8.793, 15.235], [2.023, 0.889, 13.113], [4.095, 5.006, 9.728], [3.385, 7.495, 16.31], [0.476, 1.81, 16.712], [7.52, 8.959, 17.605], [9.438, 7.887, 12.28], [8.506, 8.988, 13.2], [8.226, 0.151, 15.415], [4.711, 0.126, 19.836], [5.114, 6.788, 12.235], [5.166, 5.886, 17.717], [5.986, 7.451, 16.062], [0.402, 5.891, 14.901], [4.847, 0.363, 13.023]]}, "structure_after_r2SCAN": {"cell_angstrom": [10.5, 10.5, 29.0], "elements": "O O O O Si O O Si O O O Si O O Si O O Si O O O O O O O O O O Si O Si O Si O O Si O Si O O O O Si O Si O O Si O O Si Si Si O O Si O O O O O Si Si O Si Si O Si Si Si O O O O O O O O O O O Hf Hf O Hf Hf O O O O O O O O O O O O O Hf O Hf O Hf O O O Hf O O O O Hf O O O O O Hf O Hf O Hf Hf Hf Hf Hf Hf Hf Hf O O O Hf Hf O O Hf O O O Hf O Hf Al O Al Al O Al O O O Al O O Al O O O O Ac O Ac", "tags": "10111101010011110011001101001001100010001001010101010111000000010100100111211111222121211122212122222212121112221111221211211111212212222222111211111111111111111111", "positions_angstrom": [[4.416, 2.334, 9.501], [8.316, 8.392, 5.551], [2.909, 3.222, 11.397], [1.507, 9.711, 9.544], [0.922, 0.137, 13.866], [2.7, 6.301, 13.164], [6.318, 6.711, 5.373], [4.204, 3.613, 10.545], [1.421, 1.264, 5.627], [5.501, 3.758, 11.542], [6.534, 1.057, 6.052], [5.37, 5.598, 6.064], [3.87, 10.158, 10.27], [8.307, 6.379, 16.326], [9.432, 6.446, 11.627], [10.382, 2.498, 12.292], [9.181, 1.003, 5.693], [1.27, 0.757, 8.924], [7.316, 2.675, 13.188], [0.213, 5.602, 12.202], [0.269, 9.429, 5.828], [5.67, 9.144, 5.86], [7.916, 5.866, 11.976], [3.328, 7.618, 8.997], [2.613, 5.385, 7.668], [4.121, 8.512, 13.673], [7.86, 4.992, 8.229], [8.038, 2.604, 7.41], [3.72, 7.386, 12.536], [3.978, 0.631, 5.828], [2.709, 4.539, 6.284], [9.415, 6.278, 10.022], [2.86, 8.876, 9.958], [3.137, 3.019, 6.581], [5.168, 0.045, 8.125], [8.206, 8.943, 8.452], [8.873, 1.181, 10.589], [0.126, 0.5, 6.21], [1.202, 4.577, 5.691], [2.591, 0.856, 7.997], [3.983, 10.338, 15.608], [9.595, 8.329, 7.873], [6.825, 8.054, 6.134], [2.849, 8.16, 11.416], [2.78, 1.459, 6.496], [6.048, 0.752, 10.608], [8.992, 4.563, 5.889], [6.652, 6.433, 12.789], [10.44, 6.802, 5.899], [4.846, 2.702, 13.856], [10.389, 5.257, 6.372], [9.957, 2.303, 10.713], [3.793, 6.082, 8.508], [0.903, 1.838, 10.043], [9.455, 3.665, 10.018], [5.958, 3.596, 13.12], [3.939, 5.173, 5.396], [8.042, 10.459, 7.886], [7.034, 8.044, 7.763], [0.086, 0.824, 7.823], [4.993, 6.322, 7.465], [9.786, 8.22, 6.258], [7.77, 4.099, 6.879], [7.976, 9.065, 10.022], [9.235, 4.966, 9.098], [4.851, 0.76, 9.532], [6.305, 4.276, 6.221], [5.329, 0.082, 6.502], [1.294, 5.476, 13.431], [7.97, 1.132, 6.774], [10.423, 5.112, 8.006], [9.928, 10.336, 13.25], [4.856, 3.966, 19.745], [10.048, 0.328, 19.804], [5.946, 7.372, 23.365], [9.926, 3.83, 19.767], [7.38, 3.38, 18.906], [9.214, 3.314, 15.215], [2.453, 9.42, 18.29], [2.096, 1.51, 17.275], [8.709, 2.12, 21.602], [1.989, 9.117, 22.991], [4.575, 0.369, 21.892], [4.54, 2.194, 17.713], [9.822, 3.871, 21.892], [6.018, 5.641, 19.277], [5.987, 5.615, 21.409], [1.502, 9.328, 14.558], [9.624, 1.432, 17.428], [2.045, 3.61, 19.45], [8.388, 7.367, 23.417], [3.136, 0.368, 23.416], [3.46, 5.619, 21.603], [1.67, 3.946, 13.712], [0.695, 7.37, 23.363], [2.599, 5.498, 17.868], [5.946, 3.868, 23.366], [0.738, 9.117, 21.406], [3.137, 3.868, 23.419], [1.988, 5.618, 22.991], [8.388, 0.368, 23.415], [7.241, 9.117, 22.992], [10.111, 9.11, 17.506], [1.989, 2.116, 22.991], [1.831, 7.294, 19.426], [0.737, 5.619, 21.405], [7.4, 10.232, 12.575], [0.714, 9.126, 19.296], [4.737, 7.202, 19.791], [3.459, 2.12, 21.602], [8.711, 9.118, 21.602], [8.708, 5.619, 21.601], [8.926, 7.446, 17.953], [0.92, 3.705, 16.788], [10.248, 5.857, 17.83], [9.88, 7.598, 19.76], [8.387, 3.87, 23.419], [5.987, 2.11, 21.409], [3.426, 7.36, 18.155], [0.736, 2.109, 21.407], [2.829, 3.492, 17.763], [7.342, 0.714, 19.159], [7.239, 2.116, 22.993], [6.379, 9.328, 19.221], [3.731, 0.269, 17.534], [1.017, 5.36, 19.312], [9.033, 2.115, 19.25], [9.913, 5.008, 15.98], [4.574, 3.87, 21.895], [5.814, 2.203, 19.291], [3.137, 7.368, 23.416], [5.987, 9.116, 21.409], [5.035, 9.006, 17.811], [9.825, 0.369, 21.89], [7.24, 5.618, 22.993], [3.459, 9.118, 21.602], [0.696, 3.87, 23.361], [4.574, 7.37, 21.892], [5.947, 0.369, 23.365], [0.696, 0.369, 23.363], [6.192, 5.146, 13.735], [8.907, 1.768, 13.987], [7.215, 7.732, 13.656], [9.825, 7.369, 21.89], [1.718, 2.668, 12.542], [7.273, 7.277, 19.129], [8.866, 10.342, 16.88], [7.624, 0.058, 10.839], [0.43, 1.298, 14.936], [3.072, 8.894, 15.065], [2.062, 0.942, 12.983], [4.119, 5.037, 9.723], [3.443, 7.636, 16.167], [0.564, 2.009, 16.509], [7.629, 9.152, 17.456], [9.544, 7.922, 12.207], [8.584, 9.045, 13.063], [8.291, 0.34, 15.304], [4.821, 0.32, 19.63], [5.213, 6.857, 12.073], [5.21, 6.011, 17.556], [6.046, 7.546, 15.893], [0.509, 6.026, 14.756], [4.904, 0.527, 13.045]]}, "run_times": ["melt and quench of 2 cells with the learned potential PET-MAD, 64 runs (164 atoms): 2,962 to 7,570 s each on 4 vCPUs (AMD EPYC).", "r²SCAN relaxation, 128 runs (164 atoms): 256 to 1,338 s each on 16 vCPUs (AMD EPYC, Intel Xeon).", "HSE06 single point, 4 runs (164 atoms): 573 to 1,251 s each on 16 vCPUs (AMD EPYC, Intel Xeon)."]}